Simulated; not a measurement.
{"formula": "CaPtSi2", "space_group": "Cmcm", "property": "Bader charges", "method": {"name": "r²SCAN, with Bader's analysis of the density", "program": "our DFT code", "known_error": "In our tests on over 100 crystals, our DFT code's and VASP's mean charges of an element differed by 0.01 e in the median, and by about 0.3 e at most, in perchlorates, where our DFT code's match a calculation with all the electrons."}, "notes": ["Sites are numbered by element in the order of the structure's list, and are given only where an element's atoms differ by 0.05 e or more.", "A Bader charge is not an oxidation state: in a salt it's usually smaller, and in an alloy it also counts how the atoms share the space.", "Our own script averages the atoms' charges, and gives any maximum of the density on a bond between two like atoms of a non-metal or metalloid to those atoms.", "Electrons between the atoms, as in an electride, count as an atom's unless the density has a maximum there.", "The values leave out spin–orbit coupling."], "caution": "The crystal's structure or ground state is in some doubt; see the notes after the results.", "values": {"mean_charges_e": {"Ca": 1.39, "Pt": -1.83, "Si": 0.22}, "charges_of_unlike_sites_e": {"Ca1": 1.43, "Ca2": 1.35, "Si1": 0.37, "Si2": -0.27, "Si3": 0.39}, "mean_basin_volumes_Å3": {"Ca": 12.7, "Pt": 25.4, "Si": 17.2}}, "structure": {"cell": {"a": 4.342, "b": 15.502, "c": 8.625}, "sites": [["Ca", "4a", 0, 0, 0], ["Ca", "4c", 0, 0.199, 0.25], ["Pt", "8f", 0, 0.3507, 0.4994], ["Si", "4c", 0, 0.4179, 0.25], ["Si", "4c", 0, 0.5695, 0.25], ["Si", "8f", 0, 0.1955, 0.6052]], "relaxed_in": "r²SCAN", "starting_structure": "a calculated one from the Alexandria database"}, "ground_state": {"method": "r²SCAN", "program": "our DFT code", "energy_above_hull_meV_per_atom": 29, "magnetic_order": "none"}, "notes_on_the_results": {"notes": ["The remaining notes are on the crystal's structure and ground state.", "Another structure of this formula, one from OQMD in space group Cmcm too but with its atoms arranged differently, lies 19 meV per atom below the crystal."]}, "run_times": {"this_property": ["Our DFT code, r²SCAN single point with Bader charges (16 atoms, 288 k-points): 12 s on 16 vCPUs (AMD EPYC)."]}}